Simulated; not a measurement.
{"formula": "HfSe2", "space_group": "R-3m", "property": "Seebeck coefficient against doping and temperature", "of": {"carriers": "electrons"}, "method": {"name": "Boltzmann equation at a constant relaxation time, on HSE06's bands with spin–orbit coupling, as our own script fitted them to its levels and r²SCAN's", "program": "The DFT code and BoltzTraP2 26.3.1", "known_error": "In our tests on 16 doped crystals with gaps under 1 eV in r²SCAN, it missed 66 measured coefficients by 20 μV/K in the median, and nine in ten by under 70."}, "notes": ["BoltzTraP2 interpolated the bands from 305 k-points that symmetry leaves distinct, and misses further points near the edges by about 1 meV.", "Each mass is that of one parabolic band with as many electrons and the same conductivity or Seebeck coefficient. Those are of the electrons alone, and count the undoped crystal's own among them.", "The values without an axis are for grains of all orientations side by side.", "While one sign of carrier conducts, the coefficient depends on how the relaxation time changes with energy, and not on its length. The second set of values has scattering in proportion to the density of states, which in doped crystals missed measurements by more, nearly always falling short, and sometimes had the wrong sign.", "The highest power factor is sought among the dopings of 10¹⁷ to 10²¹ per cm³ that give the coefficient the carriers' own sign, and leave the Fermi level within 0.5 eV of the gap.", "Doping only moves the Fermi level in the static crystal's bands, which is crude at 10²¹ per cm³. Phonon drag and polarons are left out, and whether the crystal can be so doped or so heated isn't calculated.", "The remaining notes are on the crystal's structure and ground state.", "With spin–orbit coupling a gap in r²SCAN+rVV10 is usually too narrow, so it needn't be nearer the real one than the gap without."], "caution": "Some of these results are doubtful; see the notes after them.", "structure": {"cell": {"a": 3.754, "c": 19.073}, "sites": [["Hf", "3a", 0, 0, 0], ["Se", "6c", 0, 0, 0.2517]], "relaxed_in": "r²SCAN+rVV10", "starting_structure": "a calculated one from the Alexandria database"}, "values": {"net_doping_per_cm3": [1e+18, 1e+19, 1e+20, 1e+21], "seebeck_coefficient_microvolt_per_K": {"300 K": [-528, -331, -150, -41], "600 K": [-619, -422, -230, -82], "900 K": [-435, -473, -283, -117]}, "seebeck_coefficient_with_scattering_by_density_of_states_microvolt_per_K": {"300 K": [-475, -281, -110, -19], "600 K": [-564, -369, -181, -41], "900 K": [-127, -409, -227, -68]}, "seebeck_coefficient_by_axis_microvolt_per_K": {"a": {"300 K": [-528, -332, -151, -43], "600 K": [-621, -424, -232, -85], "900 K": [-424, -476, -286, -122]}, "c": {"300 K": [-524, -327, -146, -33], "600 K": [-610, -412, -220, -63], "900 K": [-504, -456, -264, -87]}}, "conductivity_over_relaxation_time_1e18_per_ohm_m_s": {"300 K": [0.071, 0.7, 6.9, 60], "600 K": [0.067, 0.67, 6.6, 58], "900 K": [0.094, 0.64, 6.2, 56]}, "conductivity_over_relaxation_time_by_axis_1e18_per_ohm_m_s": {"a": {"300 K": [0.088, 0.88, 8.7, 77], "600 K": [0.085, 0.84, 8.3, 76], "900 K": [0.12, 0.81, 8.0, 74]}, "c": {"300 K": [0.035, 0.35, 3.4, 25], "600 K": [0.032, 0.32, 3.1, 23], "900 K": [0.039, 0.28, 2.7, 21]}}, "undoped_seebeck_coefficient_microvolt_per_K": {"600 K": 2, "900 K": -46}, "undoped_seebeck_coefficient_with_scattering_by_density_of_states_microvolt_per_K": {"600 K": 459, "900 K": 260}, "undoped_seebeck_coefficient_by_axis_microvolt_per_K": {"a": {"600 K": 52, "900 K": -25}, "c": {"600 K": -442, "900 K": -210}}, "undoped_conductivity_over_relaxation_time_1e18_per_ohm_m_s": {"600 K": 0.0025, "900 K": 0.069}, "undoped_conductivity_over_relaxation_time_by_axis_1e18_per_ohm_m_s": {"a": {"600 K": 0.0034, "900 K": 0.092}, "c": {"600 K": 0.00077, "900 K": 0.024}}, "undoped_carriers_of_each_sign_per_cm3": {"600 K": 1.8e+16, "900 K": 5.5e+17}, "fermi_level_above_the_conduction_band_bottom_eV": {"300 K": [-0.09, -0.03, 0.05, 0.25], "600 K": [-0.24, -0.12, 0.01, 0.24], "900 K": [-0.4, -0.24, -0.05, 0.22]}, "conductivity_mass_in_electron_masses": {"300 K": [0.4, 0.4, 0.41, 0.47], "600 K": [0.42, 0.42, 0.43, 0.48], "900 K": [0.45, 0.45, 0.45, 0.5]}, "seebeck_mass_in_electron_masses": {"300 K": [1.3, 1.3, 1.3, 1.4], "600 K": [1.3, 1.3, 1.3, 1.4], "900 K": [1.4, 1.4, 1.4, 1.5]}, "highest_power_factor_over_relaxation_time_1e10_W_per_m_K2_s": {"300 K": 16, "600 K": 43, "900 K": 78}, "doping_at_that_power_factor_per_cm3": {"300 K": 1e+20, "600 K": 4e+20, "900 K": 8e+20}, "seebeck_coefficient_at_that_power_factor_microvolt_per_K": {"300 K": -132, "600 K": -133, "900 K": -133}, "gap_of_these_bands_eV": 0.83}, "ground_state": {"method": "r²SCAN+rVV10", "program": "dft", "energy_above_hull_meV_per_atom": 9, "magnetic_order": "none"}, "notes_on_the_results": {"notes": ["The bands are r²SCAN's, corrected by a fit to HSE06's own levels at 60 k-points. Near the edges the fit misses a point that is left out of it by about 1 meV, on average.", "The bands have a gap of 0.83 eV, against a gap of 0.53 eV in r²SCAN with spin–orbit coupling.", "Within 0.3 eV of their bottom, the conduction bands have minima at the zone-boundary point k = (0, 0.5, 1) (3 valleys). Here k is in the reciprocal axes of the conventional cell. Valleys with a barrier of under 15 meV between them count as one.", "The undoped crystal's own electrons and holes change the coefficient by 10 μV/K or more up to 10¹⁸ per cm³ at 900 K, and the second set's often at heavier doping and lower temperature too. Those values hang on the gap, and on giving electrons and holes the same relaxation time.", "The undoped values hang on the gap, and the coefficient above all on the assumption that electrons and holes have the same relaxation time. At 900 K the two sets disagree even in its sign, so the bands alone don't settle it. At 600 K they hold only for a perfect crystal, since a real one's defects can outnumber so few carriers. At 300 K the gap is too wide for the sums to give them.", "The remaining notes are on the crystal's structure and ground state.", "The crystal lies 9 meV per atom above another structure of this formula, one from the Materials Project in space group P-3m1.", "At its size, the gap in r²SCAN+rVV10 is typically 20 to 40% too narrow, by our tests, and can be under half the real one."]}, "run_times": {"this_property": ["r²SCAN single point, 2 runs (3 atoms): 5 s (108 k-points) and 6 s (500 k-points) on 4 vCPUs (AMD EPYC).", "r²SCAN single point with band energies, 2 runs (3 atoms, 256 k-points): 5 s (bands at 8 k-points) and 6 s (bands at 154 k-points) on 4 vCPUs (AMD EPYC).", "r²SCAN+SOC single point with band energies, 2 runs (3 atoms, 256 k-points): 12 s (bands at 12 k-points) and 18 s (bands at 58 k-points) on 4 vCPUs (AMD EPYC).", "r²SCAN+SOC single point with band energies, 2 runs (3 atoms, 256 k-points): 8 s (bands at 139 k-points) and 10 s (bands at 154 k-points) on 16 vCPUs (AMD EPYC).", "Gaussian-process model of a hybrid's correction to the bands, 3 runs: 1 s each on 4 vCPUs (AMD EPYC), summing to 3 s.", "HSE06+SOC single point with band energies, 2 runs (3 atoms, 81 k-points, light settings): 46 s (bands at 28 k-points) and 48 s (bands at 20 k-points) on 16 vCPUs (AMD EPYC).", "BoltzTraP2, band interpolation and Boltzmann transport (3 atoms, 4 bands, 305 irreducible k-points): 6 s on 4 vCPUs (AMD EPYC).", "BoltzTraP2, band interpolation and search for valleys (3 atoms, 4 bands, 305 irreducible k-points): 5 s on 4 vCPUs (AMD EPYC).", "Together these used 34 vCPU-minutes."]}}